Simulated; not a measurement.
{"fragment": "Al(N(CH3)2)Cp", "formula": "AlC7H11N", "abbreviations": {"Cp": "cyclopentadienyl, C5H5"}, "face": "NiAl(110)", "about": "Part of a network of reactions for the thermal atomic layer deposition of NiAl on itself. The slab was cut from the crystal at rev-vdW-DF2's lattice (a = 2.881 Å), and is 6.2 Å thick, with its lowest 50% of atoms held and Al and Ni outermost. In rev-vdW-DF2 it had the lowest surface energy of 8 endings of 5 low-index faces that aren't polar, each in its smallest cell, at chemical potentials midway between those of the film's equilibria with its two neighbouring solids. In rev-vdW-DF2's tests of this slab with Cl, CO and an adatom, a finer k-mesh than the energies' moved an energy of adsorption by up to 0.02 eV (1.2%), a wider cell (where the site was the same) by 0.01 eV (1.1%), and more held layers by 0.04 eV (2.9%), where the percentages are of those energies' mean size.", "method": "Plane-wave PAW DFT. rev-vdW-DF2 made the structures and vibrations, from starts that learned potentials proposed, and r²SCAN+rVV10, optB88-vdW and RPBE are single points on those structures. optB88-vdW is close kin to rev-vdW-DF2, so their agreement shows little, and RPBE has no dispersion, so it binds large fragments too weakly. A star marks what is adsorbed. Each fragment is alone in its cell on a clean face, where a film that grows is crowded and rough. Energies are electronic, with no zero-point energy unless they say so. The slab is Al32Ni32, with its lowest 32 atoms held, in a cell of 0.94 nm² by 25 Å, with a dipole correction. Its k-mesh is 2×2 shifted for structures and 3×3 for energies, which are extrapolated from a Gaussian smearing of 0.2 eV. Each energy had a search for lower electronic states. rev-vdW-DF2's also tested for a magnet, and the other methods have spin only where it found one. Free molecules and solids were relaxed in rev-vdW-DF2 too, in cells and meshes of their own, and each method has one cutoff for them and the slab. Atoms count as bonded within 1.22 times the sum of their covalent radii plus 0.1 Å, and hollows of different stacking aren't told apart. Wavenumbers are with the slab held still, so by the reduced mass the stretch of a bond to one of its atoms is too low, by up to about half where that atom is much the lighter.", "search": "The learned potential PET-MAD relaxed 112 starts, which were made by docking it at random sites. It then tried 96 changes to the lowest. Another learned potential relaxed 144 more starts. DFT relaxed 5 of the proposed structures.", "known_errors": ["Against 9 binding energies of H, O and small molecules on Ru, Rh and Ir, derived from measurements, the mean absolute error was 0.33 eV (29% of the mean size) in rev-vdW-DF2, 0.49 (43%) in r²SCAN+rVV10, 0.33 (29%) in optB88-vdW and 0.29 (25%) in RPBE. In rev-vdW-DF2, all of them were too strong. RPBE's error is mostly that of NH₃ and two alkanes, which it binds too weakly or not at all. In rev-vdW-DF2, 7 differences between them of over 0.2 eV (0.61 on average) were 25% off, and 100% had the right sign. So rev-vdW-DF2 missed our pass mark (0.2 eV and 25%, with differences under 50% off and 85% right in sign). Trends between faces are barely tested. No measured case had a halogen, a precursor or a large ligand, or was on Mo or a compound.", "In all 26 whole reactions that were checked against tabulated enthalpies (of metal halides, carbonyls and RuO₄), all four methods put the way from the gaseous precursor to the film too far uphill, by a mean 1.6 to 1.9 eV a molecule (47% to 57% of the mean size). Their spread doesn't show this error, and how it's shared among the steps is unknown.", "A random 75 early fragments were searched again, about three times as hard and from another seed. In rev-vdW-DF2 that found a state over 0.1 eV lower (3% of a mean formation energy) in 6 of them, by at most 0.8 eV. The larger ones among them had had about 50 to 65 starts on PET-MAD, where later ones have 112."], "first_starts_that_became_something_else_on_PET-MAD": {"Al(N(CH3)2)* + (Cp)*": 2}, "formation_energy_eV": {"reaction": "Al(solid) + 7 CH4(g) + NH3(g) → Al(N(CH3)2)(Cp)* + 10 H2(g)", "rev-vdW-DF2": 5.45, "r²SCAN+rVV10": 6.25, "optB88-vdW": 5.2, "RPBE": 7.95, "range": "2.75 eV, 44% of their mean size (1.05 eV without RPBE)", "signs": "agree"}, "in_rev-vdW-DF2": {"bonded": "Al to 2 Al and 2 Ni; N to 1 Al", "bonds_to_the_slab_Å": {"Al1–Ni(s)": [2.4, 2.55], "Al1–Al(s)": [2.74, 2.9], "N6–Al(s)": [2.07]}, "own_bonds_Å": {"Al1–N6": 1.95, "C2–N6": 1.48, "N6–C7": 1.48, "Al1–C13": 2.23, "C11–C13": 1.41, "Al1–C15": 2.16, "C13–C15": 1.45, "C15–C17": 1.43, "C11–C19": 1.41, "C17–C19": 1.41}, "bader_charge_e": 0.18, "bader_charges_e": {"Al1": 1.8, "C2": 0.3, "N6": -1.49, "C7": 0.29, "C11": -0.07, "C13": -0.31, "C15": -0.38, "C17": -0.09, "C19": -0.08}, "work_function_eV": {"clean": 4.89, "with_it": 4.01}, "d_band_centre_of_the_bonded_atoms_when_clean_eV": -1.53, "largest_move_of_a_slab_atom_Å": 0.28, "structure_Å": "Al1 0.00 0.00 1.92; C2 -1.54 2.27 2.97; H3 -0.67 2.83 2.60; H4 -2.44 2.89 2.78; H5 -1.43 2.14 4.06; N6 -1.66 0.96 2.30; C7 -2.72 0.19 2.98; H8 -2.77 -0.83 2.58; H9 -3.71 0.67 2.84; H10 -2.51 0.13 4.06; C11 2.41 0.17 3.45; H12 3.09 1.02 3.40; C13 1.06 0.23 3.87; H14 0.58 1.06 4.37; C15 0.50 -1.11 3.71; H16 -0.44 -1.45 4.13; C17 1.55 -1.93 3.21; H18 1.45 -2.99 2.96; C19 2.70 -1.15 3.05; H20 3.65 -1.49 2.64; Al(s) 1.66 -1.37 -0.02; Al(s) -1.86 1.10 0.24; Ni(s) -0.83 -1.26 -0.13; Ni(s) 0.75 0.97 -0.14"}, "run_times": ["a search for a fragment's poses with the learned potential PET-MAD (84 atoms): 769 s on 16 vCPUs (AMD EPYC).", "relaxations with a learned potential, and not DFT (84 atoms): 34 s on one shared H100.", "rev-vdW-DF2 relaxation of a slab, 6 runs (64 to 84 atoms): 23 to 405 s each on 16 vCPUs (AMD EPYC).", "rev-vdW-DF2 single point on a slab, with a search for lower electronic states, 3 runs (64 to 84 atoms): 12 to 265 s each on 16 vCPUs (AMD EPYC).", "r²SCAN+rVV10 single point on a slab, with a search for lower electronic states, 2 runs (64 to 84 atoms): 68 to 174 s each on 16 vCPUs (AMD EPYC).", "optB88-vdW single point on a slab, with a search for lower electronic states, 2 runs (64 to 84 atoms): 25 to 55 s each on 16 vCPUs (AMD EPYC).", "RPBE single point on a slab, with a search for lower electronic states, 2 runs (64 to 84 atoms): 17 to 60 s each on 16 vCPUs (AMD EPYC).", "rev-vdW-DF2 force constants of an adsorbate by finite differences in the DFT code, 4 runs (84 atoms): 438 to 512 s each on 16 vCPUs (AMD EPYC)."]}